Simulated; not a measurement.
{"property": "XPS core-level shifts at a defect", "host": "monoclinic ZrO₂", "formula": "ZrO2", "space_group": "P2_1/c", "defect": "Al on a site of Zr", "symbol": "Al_Zr(-1)", "charge": -1, "series": ["Core-level shifts of the host's atoms around a guest on a site of Zr in monoclinic ZrO₂"], "method": "Every value is calculated by DFT, and not measured, in the plane-wave PAW program VASP 6.6.1. The cell has 144 sites, on a lattice from r²SCAN in our DFT code, with one mean-value k-point, a cutoff of 410 eV and the PAW files Al_GW, O and Zr_sv. The start is the lowest state of this charge in an earlier search of many sites, shapes and spins, in r²SCAN and HSE06. Its relaxation is in the meta-GGA r²SCAN, as a closed shell. That state's bonds, charges and core levels are used to choose at most three atoms, within 5.5 Å of the defect. On that structure, r²SCAN, the screened hybrid HSE06 and the GGA PBEsol give each one's binding energy as the difference of two total energies (ΔSCF), without and with a whole core hole. Its electron leaves the cell, the valence electrons relax, and the atoms and the other core electrons are held. The hole has no spin, and there is no spin–orbit coupling. Such an energy holds a constant of the PAW file, so only its shift is given, from a reference in the same supercell. Our own code aligns each cell with the perfect one by its far atoms' core levels, and takes out the potential of a charged defect's images, as Kumagai and Oba's point charges (Phys. Rev. B 89, 195205) in the crystal's calculated static permittivity. Bader charges are from critic2, with the smooth valence density summed in the whole density's basins, so they can differ from all-electron ones. The warm-ups start from neutral atoms' density, which in a charged cell draws a harmless warning from VASP's mixer (BRMIX).", "definitions": "A positive shift is to a higher binding energy. It's that between two peaks of one sample, with one Fermi level, in the limit of few defects. A defect that moves the Fermi level also moves all the peaks together, which isn't counted. A charged defect's own potential is counted, with no screening by free carriers or by a nearby defect of the other sign. The initial-state part is from the Kohn–Sham core level in the ground state, and the screening part is the rest, which is negative where the electrons screen the hole better than at the reference. The final state is the one that an SCF with a closed shell reached, and there are no satellites, widths or intensities. Few atoms lie beside a dilute defect, so a shift doesn't show that its peak could be seen. A small v is a vacancy.", "lab_check": "This method missed its lab check, whose mark was a mean miss of 25%. On 36 shifts of a host's atom with one or two known bonds changed, r²SCAN's mean miss was 0.63 eV, or 56% of the measured shifts' mean size (59% in HSE06 and 52% in PBEsol). Of the 34 that were measured at 0.3 eV or more, it gave 33 the right sign and 1 almost no shift, but it gave the smaller shift of Si–H in silicon the wrong sign. All are lines of O, C, Si, Ge or As, so no metal's line was checked, and none was measured at a lone defect in a bulk crystal. They are of the same bond at a surface, at an interface or in a film, where its strain, screening and charge differ. Our shift was too large in 13 of the 14 where our defect was charged (mostly O–H), and too small in 15 of the 22 where it was neutral. On 6 shifts between two forms of a guest, mostly in heavily doped or implanted samples, r²SCAN's mean miss was 2.55 eV (89%), with every sign right. Most of that miss is from two shifts in SiO₂ between forms of opposite charge, which it made about 2.5 times too large.", "known_error": "In our tests in r²SCAN, a cell about twice as large moved 35 shifts at 16 charged defects by a mean 0.02 eV (1.5% of their mean size) and at most 0.08, and 12 shifts at 6 neutral ones by a mean 0.04 eV (6%) and at most 0.15, at a deep defect in silicon. A cutoff of 600 eV with harder PAW files for the light elements moved 20 shifts by a mean 0.01 eV (0.7%). Like atoms' core levels in the perfect cells differ by up to 0.04 eV, and mostly by under 0.01, so a shift of under 0.1 eV means little. Searching 61 defects again, with three times the random moves, found a lower state at 7 of their 183 stable charges (4%).", "notes": ["Al's own line isn't given, as this defect is the reference for Al's other forms in this crystal."], "lines": [{"line": "O 1s", "atom": "O5", "which": "the O whose bonds the defect changes most, or one of several such, which is on or near a site of its own, 2.0 Å from the nearest part of the defect", "neighbours_in_r²SCAN": "1 Al at 2.04 Å and 3 Zr at 2.14 to 2.29 Å", "Bader_charge_in_r²SCAN_e": -1.43, "against": "the line of O on the same kind of site in the perfect crystal", "shift_eV": {"r²SCAN": -0.43, "HSE06": -0.47, "PBEsol": -0.42}, "shift_from_the_mean_line_of_all_its_sites_eV": {"r²SCAN": -0.2, "HSE06": -0.22, "PBEsol": -0.2}, "agreement_between_methods": "The three methods agree on the sign. They span 0.05 eV, or 11% of their mean size.", "parts_in_r²SCAN_eV": {"initial_state": -0.49, "screening": 0.06}, "alignment_and_images_included_in_r²SCAN_eV": -0.25, "reference_sites_in_r²SCAN": [{"is_this_atom's": true, "share": 0.5, "neighbours": "4 Zr at 2.15 to 2.27 Å", "Bader_charge_e": -1.36, "shift_from_the_mean_eV": 0.22}, {"share": 0.5, "neighbours": "3 Zr at 2.05 to 2.16 Å", "Bader_charge_e": -1.3, "shift_from_the_mean_eV": -0.22}]}, {"line": "O 1s", "atom": "O8", "which": "of the O at and around the defect, the one with the largest initial-state shift, which is on or near a site of its own, 2.8 Å from the nearest part of the defect", "neighbours_in_r²SCAN": "3 Zr at 2.06 to 2.12 Å", "Bader_charge_in_r²SCAN_e": -1.3, "against": "the line of O on the same kind of site in the perfect crystal", "shift_eV": {"r²SCAN": -0.78, "HSE06": -0.83, "PBEsol": -0.74}, "shift_from_the_mean_line_of_all_its_sites_eV": {"r²SCAN": -0.56, "HSE06": -0.58, "PBEsol": -0.52}, "agreement_between_methods": "The three methods agree on the sign. They span 0.09 eV, or 11% of their mean size.", "parts_in_r²SCAN_eV": {"initial_state": -0.8, "screening": 0.02}, "alignment_and_images_included_in_r²SCAN_eV": -0.24, "reference_sites_in_r²SCAN": [{"is_this_atom's": true, "share": 0.5, "neighbours": "4 Zr at 2.15 to 2.27 Å", "Bader_charge_e": -1.36, "shift_from_the_mean_eV": 0.22}, {"share": 0.5, "neighbours": "3 Zr at 2.05 to 2.16 Å", "Bader_charge_e": -1.3, "shift_from_the_mean_eV": -0.22}]}, {"line": "Zr 3d", "atom": "Zr15", "which": "of the Zr at and around the defect, the one with the largest initial-state shift, which is on or near a site of its own, 3.6 Å from the nearest part of the defect", "neighbours_in_r²SCAN": "7 O at 2.06 to 2.31 Å", "Bader_charge_in_r²SCAN_e": 2.65, "against": "the line of Zr in the perfect crystal", "shift_eV": {"r²SCAN": -0.38, "HSE06": -0.39, "PBEsol": -0.36}, "agreement_between_methods": "The three methods agree on the sign. They span 0.03 eV, or 8% of their mean size.", "parts_in_r²SCAN_eV": {"initial_state": -0.38, "screening": 0.0}, "alignment_and_images_included_in_r²SCAN_eV": -0.24, "reference_sites_in_r²SCAN": [{"neighbours": "7 O at 2.05 to 2.27 Å", "Bader_charge_e": 2.66}]}], "structure_in_r²SCAN": {"shape": "One Al lies on a 7-fold site of Zr, with 6 O at 1.86 to 2.14 Å.", "largest_force_eV_per_Å": 0.03, "triplet_above_the_closed_shell_at_this_structure_and_k_point_eV": 4.21, "nearest_and_most_shifted_atoms": {"columns": "atom, x, y and z (Å from the defect's middle), Bader charge (e), and initial-state shift (eV; O 1s and Zr 3d) from its own site in the perfect crystal, or for one of the defect's own atoms from its reference", "rows": ["Al1 0.000 0.000 0.000 +2.52 –", "O2 -1.537 1.038 -0.132 -1.39 -0.44", "O3 -0.641 -0.713 -1.683 -1.38 -0.39", "O4 -0.934 -1.454 0.893 -1.41 -0.43", "O5 1.578 -1.106 -0.671 -1.43 -0.49", "O6 0.777 1.182 1.489 -1.43 -0.46", "O7 1.166 1.462 -1.047 -1.39 -0.34", "O8 1.452 -1.329 2.038 -1.30 -0.80", "Zr9 -2.349 0.364 -2.017 +2.65 -0.28", "Zr10 0.529 -2.221 -2.378 +2.65 -0.19", "Zr11 2.300 2.447 0.602 +2.65 -0.21", "Zr12 2.756 0.344 -1.987 +2.66 -0.16", "O13 -1.162 1.857 -2.769 -1.30 -0.19", "Zr14 2.325 -2.640 0.620 +2.67 -0.29", "Zr15 -0.260 -2.201 2.806 +2.65 -0.38", "O16 -2.023 1.849 2.514 -1.29 -0.12", "Zr17 1.926 0.303 3.204 +2.65 -0.37"]}, "primitive_cell_Å": ["5.1534 0.0000 -0.0098", "0.0000 5.2249 0.0000", "-0.8617 0.0000 5.2606"], "supercell_matrix": [[-1, -2, -1], [1, -2, 1], [-2, 1, 1]], "nearest_image_Å": 12.5}, "run_times": ["r²SCAN relaxation in VASP, with core levels and a triplet's single point (144 atoms): 822 s on 16 vCPUs (AMD EPYC).", "r²SCAN relaxation of the perfect cell in VASP, with core levels and Bader charges (144 atoms): 405 s on 16 vCPUs (AMD EPYC).", "r²SCAN single point in VASP, and its Bader charges in critic2, 2 runs (144 atoms): 170 to 312 s each on 16 vCPUs (AMD EPYC).", "r²SCAN single points without a core hole and with each, in VASP, from a semilocal warm-up, 3 runs (144 atoms): 577 to 598 s each on 16 vCPUs (AMD EPYC).", "HSE06 single point without a core hole, in VASP, from a semilocal warm-up, 2 runs (144 atoms): 1,295 to 1,351 s each on 16 vCPUs (AMD EPYC).", "HSE06 single point with a core hole, in VASP, from a semilocal warm-up, 6 runs (144 atoms): 680 to 1,360 s each on 16 vCPUs (AMD EPYC, Intel Xeon).", "PBEsol single points without a core hole and with each, in VASP, from a semilocal warm-up, 3 runs (144 atoms): 239 to 580 s each on 16 vCPUs (AMD EPYC, Intel Xeon).", "PBEsol single point without a core hole, in VASP, from a semilocal warm-up (144 atoms): 140 s on 16 vCPUs (AMD EPYC)."]}